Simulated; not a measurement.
{"formula": "Ti2TaRu", "space_group": "P4/mmm", "property": "orbital make-up of the electronic states", "method": {"name": "r²SCAN, with Löwdin's projections of the states", "program": "our DFT code", "known_error": "In our tests on 61 crystals, our DFT code and VASP agreed within 0.05 eV on a centre and 1 point on a share nine times in ten, but another choice of orbitals often changes a share by 10 to 60% of itself, and typically moves a centre by 0.1 eV, or by 0.3 for an early metal's d and 0.7 for a metal's p."}, "notes": ["Our DFT code projects the states on free atoms' orbitals, made orthogonal by Löwdin's method, and our own script averages over energy, so counts and shares are approximate.", "A shell's centre is the mean energy of the middle 80% of its filled states, over all its element's atoms, and its marks are the means around their 10% and 90% points. Its count includes its share of the bonds, so a formally empty shell has one too.", "Energies are from the Fermi level, and states are counted down to −12 eV, or −17 for Ti 3d and Ta 5d. A shell may have gaps between its marks, so its centre is a mean and needn't be a level. Weight in a distant band can pull a mark far out, and the centre too.", "Densities of states are of both spins, and are converged to about 5%, except beside narrow peaks and in dips. Those at the Fermi level are averaged over about 0.1 eV, so beside a steep edge they take in its tail.", "The rest of the states lies in shells that aren't named, such as most elements' outer s, or in no orbital, as between the atoms. Most metals' empty p shells aren't projected on, so their neighbours' counts and shares take in part of that weight.", "These states are calculated without spin–orbit coupling, which would split Ta 5d."], "values": {"filled_shells": {"Ti 3d": {"electrons_per_atom": 2.8, "centre_eV": -1.91, "lower_mark_eV": -3.9, "upper_mark_eV": -0.3}, "Ta 5d": {"electrons_per_atom": 4.1, "centre_eV": -1.74, "lower_mark_eV": -3.6, "upper_mark_eV": -0.4}, "Ru 4d": {"electrons_per_atom": 7.4, "centre_eV": -2.79, "lower_mark_eV": -4.1, "upper_mark_eV": -1.3}}, "states_at_the_fermi_level_per_eV_per_atom": 0.9, "mean_states_per_eV_per_atom_in_ranges_from_the_fermi_level": {"−1.5 to 0 eV": 1.02, "−0.3 to 0 eV": 0.84, "0 to 0.3 eV": 0.84, "0 to 1.5 eV": 0.83}, "shares_at_the_fermi_level_percent": {"Ti 3d": 55, "Ta 5d": 20, "Ru 4d": 6, "the rest": 18}, "states_at_the_fermi_level_per_eV_per_atom_of_its_element": {"Ti 3d": 0.99, "Ta 5d": 0.73, "Ru 4d": 0.23}}, "structure": {"cell": {"a": 3.068, "c": 6.77}, "sites": [["Ti", "2g", 0, 0, 0.2762], ["Ta", "1c", 0.5, 0.5, 0], ["Ru", "1d", 0.5, 0.5, 0.5]], "relaxed_in": "r²SCAN", "starting_structure": "a calculated one from the Alexandria database"}, "ground_state": {"method": "r²SCAN", "program": "our DFT code", "energy_above_hull_meV_per_atom": 41, "magnetic_order": "none"}, "notes_on_the_results": {"notes": ["Within 1.5 eV of the Fermi level the density of states, per eV and atom and averaged over about 0.1 eV, is highest (1.42) at +1.45 eV. Within 1.5 eV of the Fermi level it is lowest (0.49) at +0.70 eV."]}, "run_times": {"this_property": ["Our DFT code, r²SCAN single point with density of states (4 atoms, 864 k-points, 4,410-point k-mesh for the density of states): 22 s on 4 vCPUs (AMD EPYC)."]}}